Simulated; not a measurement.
{"formula": "Ba2Ni2Ga", "space_group": "C2/c", "property": "plasma frequency and Fermi velocity", "method": {"name": "r²SCAN", "program": "The DFT code and BoltzTraP2 26.3.1", "known_error": "In our tests on 28 metals, its plasma frequencies missed the measured ones by 13% in the median and were mostly too high, most of all in the magnets Fe and FeSn, at 1.7 and 2.6 times the measured."}, "notes": ["BoltzTraP2 interpolated the bands from 608 irreducible k-points. The sums over the Fermi surface are at 300 K, without spin–orbit coupling. The plasma frequency is Drude's, unscreened. All electrons are taken to have one mean free path λ, which isn't calculated. Correlations that make electrons heavier are left out."], "caution": "The crystal's structure or ground state is in some doubt; see the notes after the results.", "structure": {"cell": {"a": 10.598, "b": 6.116, "c": 8.034, "beta": 103.1}, "sites": [["Ba", "8f", 0.1558, 0.1153, 0.1571], ["Ni", "8f", 0.0982, 0.3974, 0.5063], ["Ga", "4e", 0, 0.6046, 0.25]], "relaxed_in": "r²SCAN", "starting_structure": "a guess, made by putting other elements into a known structure and scaling its cell"}, "values": {"plasma_frequency_eV": 2.43, "rms_fermi_velocity_1e5_m_per_s": 3.55, "resistivity_times_mean_free_path_1e-16_ohm_m2": 32.3, "lowest_plasma_frequency_eV": 1.64, "highest_plasma_frequency_eV": 3.23, "resistivity_times_mean_free_path_along_best_axis_1e-16_ohm_m2": 20.2, "resistivity_times_mean_free_path_along_worst_axis_1e-16_ohm_m2": 59.3}, "ground_state": {"method": "r²SCAN", "program": "dft", "energy_above_hull_meV_per_atom": 121, "magnetic_order": "none"}, "notes_on_the_results": {"notes": ["The plasma frequency is 3.23 eV at 17° from c, 2.16 at 17° from the normal to the bc plane and 1.64 along b, with a root mean square of 2.43. On their own k-mesh, these sums have 0.45 states per eV and atom at the Fermi level.", "The resistivity times λ is 20.2 × 10⁻¹⁶ Ω m² at 21° from c, 37.5 at 8° from [101] and 59.3 along b, with a harmonic mean of 32.3.", "The remaining notes are on the crystal's structure and ground state.", "The crystal's relaxation moved far from the starting structure.", "The crystal lies 121 meV per atom above another structure of this formula, one from Alexandria in space group R-3m."]}, "run_times": {"this_property": ["r²SCAN single point with band energies, 5 runs (10 atoms, 192 k-points): from 18 s (bands at 88 k-points) to 29 s (bands at 608 k-points) on 16 vCPUs, summing to 2.0 min.", "BoltzTraP2, band interpolation and Boltzmann transport, 3 runs (10 atoms): from 3 s (7 bands, 88 irreducible k-points) to 4 s (8 bands, 608 irreducible k-points) on 4 vCPUs (AMD EPYC), summing to 11 s.", "Together these used 33 vCPU-minutes."]}}